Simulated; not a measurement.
{"formula": "LiTiS2", "space_group": "R-3m", "property": "altermagnetism and spin splitting", "method": {"name": "r²SCAN", "program": "dft", "known_error": "Its classing of a given order agreed with a second analysis for all 137 antiferromagnets in our tests, so it is as sure as the calculated order and structure."}, "notes": ["The remaining notes are on the crystal's structure and ground state.", "A real form can lie above another if it is made at high pressure or temperature. DFT can also misrank two forms, as r²SCAN puts rutile above anatase, and hcp Co above bcc.", "Without a U, r²SCAN can turn an insulating sulfide or selenide with moments into a metal, as r²SCAN did GaV₄S₈ in our tests, though most such metals had no gap in HSE06 either.", "r²SCAN can give a metal moments that are too large, or that the real one lacks, and can choose the wrong order."], "values": {"is_altermagnet": false, "largest_spin_moment_within_a_sphere_μB": 0.76}, "structure": {"cell": {"a": 3.516, "c": 18.205}, "sites": [["Li", "3a", 0, 0, 0], ["Ti", "3b", 0, 0, 0.5], ["S", "6c", 0, 0, 0.2452]], "relaxed_in": "r²SCAN", "starting_structure": "a calculated one from the Materials Project"}, "ground_state": {"method": "r²SCAN", "program": "dft", "energy_above_hull_meV_per_atom": 7, "magnetic_order": "antiferromagnetic"}, "notes_on_the_results": {"notes": ["In the calculated order, spins are parallel out to 6.09 Å, and opposed in all of the Ti–Ti pairs at 6.40 Å and in none at 7.03 Å. The real crystal's pattern can be another.", "It isn't an altermagnet, since a translation takes one spin's atoms to the other's, which makes the two spins' bands the same at every k-point. None of the orders that were searched is one.", "The remaining notes are on the crystal's structure and ground state.", "The crystal lies 7 meV per atom above another structure of this formula, a measured one (COD 1529788) in space group P-3m1."]}}